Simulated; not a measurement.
{"formula": "NiRh4Ir4", "space_group": "I4/mmm", "property": "plasma frequency and Fermi velocity", "method": {"name": "r²SCAN", "program": "The DFT code and BoltzTraP2 26.3.1", "known_error": "In our tests on 28 metals, its plasma frequencies missed the measured ones by 13% in the median and were mostly too high, most of all in the magnets Fe and FeSn, at 1.7 and 2.6 times the measured."}, "notes": ["BoltzTraP2 interpolated the bands from 9979 irreducible k-points. The sums over the Fermi surface are at 300 K, without spin–orbit coupling. The plasma frequency is Drude's, unscreened. All electrons are taken to have one mean free path λ, which isn't calculated. Correlations that make electrons heavier are left out.", "These are the figures of the magnetic order that is given, and can change much with that order."], "caution": "The crystal's structure or ground state is in some doubt; see the notes after the results.", "values": {"plasma_frequency_eV": 5.12, "rms_fermi_velocity_1e5_m_per_s": 3.43, "resistivity_times_mean_free_path_1e-16_ohm_m2": 6.96, "lowest_plasma_frequency_eV": 5.0, "highest_plasma_frequency_eV": 5.33, "resistivity_times_mean_free_path_along_best_axis_1e-16_ohm_m2": 6.04, "resistivity_times_mean_free_path_along_worst_axis_1e-16_ohm_m2": 7.53}, "structure": {"cell": {"a": 8.046, "c": 3.786}, "sites": [["Ni", "2a", 0, 0, 0], ["Rh", "8i", 0.3301, 0, 0], ["Ir", "8h", 0.334, 0.334, 0]], "relaxed_in": "r²SCAN", "starting_structure": "a calculated one from the Alexandria database"}, "ground_state": {"method": "r²SCAN", "program": "dft", "energy_above_hull_meV_per_atom": 20, "magnetic_order": "antiferromagnetic", "kind_of_order_is_decided_in_this_method": false}, "notes_on_the_results": {"notes": ["The plasma frequency is 5.00 eV in the ab plane and 5.33 along c, with a root mean square of 5.12. On their own k-mesh, these sums have 1.16 states per eV and atom at the Fermi level.", "The resistivity times λ is 7.53 × 10⁻¹⁶ Ω m² in the ab plane and 6.04 along c, with a harmonic mean of 6.96.", "The remaining notes are on the crystal's structure and ground state.", "The magnetic order is undecided, since the lowest states are too close to rank with confidence. DFT often gives a metal weak moments that the real one lacks, so this one's may not be real."]}, "run_times": {"this_property": ["r²SCAN single point with band energies, 70 runs (18 atoms, 324 k-points, spin-polarised): from 26 s (bands at 99 k-points) to 99 s (bands at 285 k-points) on 16 vCPUs (AMD EPYC), summing to 86 min.", "BoltzTraP2, band interpolation and Boltzmann transport, 5 runs (18 atoms): from 7 s (36 bands, 42 irreducible k-points) to 30 s (38 bands, 1,422 irreducible k-points) on 4 vCPUs (AMD EPYC), summing to 61 s.", "BoltzTraP2, band interpolation and Boltzmann transport, 2 runs (18 atoms, 38 bands): 96 s (3,753 irreducible k-points) and 17 min (9,979 irreducible k-points) on 32 vCPUs.", "Together these used 33 vCPU-hours."]}}